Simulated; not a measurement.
{"formula": "Li2Pt(IO3)6", "space_group": "P3", "property": "doping limits", "method": {"name": "r²SCAN supercells of the charged native defects, at one k-point, corrected for their size, and set against HSE06's band edges", "program": "VASP 6.6.1, with our DFT code for the band edges and the permittivity, and pydefect 0.10.1 for the correction", "known_error": "Where two crystals' limits differed by 0.75 eV or more, the one with the lower value had reached the higher measured carrier density in 26 of 26 p-type pairs, mostly against three oxides, and 36 of 47 n-type ones, and in wide gaps the limits can be too hopeful by 0.7 eV or more."}, "notes": ["The limits are from vacancies of Li, Pt, I and O; the vacancy of a whole IO₃ ion; interstitial Li, Pt, I and O; the antisites O on Li, O on I, O on Pt, Li on O, I on O, I on Li, I on Pt, Pt on O, Pt on Li, Li on I, Li on Pt and Pt on I. Of the sites of O, only three were calculated. Net charges are in brackets, with any spin. With its electrons paired, each is taken at its usual charges, or, if it has none, at growing charges of both signs, up to one that is too great for it, and beyond 4 only as far as its ions' full charges lead. Unpaired electrons are tried where one of those states has a level for them. A listed state needn't be the defect's stable one anywhere in the gap, and at a high charge may include carriers that the host traps beside it. No molecular ion was calculated as an interstitial. The supercell has 81 atoms, and its images lie 10.7 Å apart. There, at one mean-value k-point, away from Γ, VASP relaxed 219 defect structures with PBEsol, and then, with r²SCAN, each defect's best at each charge that it held. A relaxation stops, often at its first step in the second functional, once it is predicted to gain under 4 meV more in the first or 8 meV in the second, and that gain is counted. One that runs out of steps may have up to 50 meV left. The size correction (after Kumagai and Oba) uses a static permittivity of 7.0 to 9.1 by axis.", "A limit is the Fermi level at which the first of these native defects costs nothing, and says nothing of whether a dopant dissolves or is shallow. The growth may be as rich in I as the element is at 0 K, and isn't limited by the hot gas.", "The remaining notes are on the crystal's structure and ground state.", "In our tests on compounds of Rh, Ir, Pd, Pt or Au with oxygen or a halogen, the gap in r²SCAN was typically 30 to 50% narrower than HSE06's, which may itself be too wide."], "values": {"host_band_gap_eV": 3.54, "p_type_limit_above_valence_band_eV": 1.33, "n_type_limit_below_conduction_band_eV": 1.14, "growth_for_these_limits": "the one that needs the least gas"}, "structure": {"cell": {"a": 9.285, "c": 5.289}, "sites": [["Li", "1a", 0, 0, 0], ["Li", "1b", "1/3", "2/3", 0.4549], ["Pt", "1c", "2/3", "1/3", 0.553], ["I", "3d", 0.0072, 0.3612, 0.9132], ["I", "3d", 0.3048, 0.3024, 0.4236], ["O", "3d", 0.057, 0.2149, 0.7768], ["O", "3d", 0.1135, 0.5337, 0.6994], ["O", "3d", 0.1717, 0.7229, 0.2343], ["O", "3d", 0.2189, 0.1233, 0.2195], ["O", "3d", 0.463, 0.2088, 0.7655], ["O", "3d", 0.5294, 0.3875, 0.3231]], "relaxed_in": "r²SCAN", "starting_structure": "a guess, made by putting other elements into another crystal's structure, and relaxing or resizing it with learned potentials"}, "ground_state": {"method": "r²SCAN", "program": "our DFT code", "energy_above_hull_meV_per_atom": 0, "magnetic_order": "none"}, "notes_on_the_results": {"notes": ["Aligned by the mean electrostatic potential, HSE06's valence-band top lies 0.78 eV below r²SCAN's, and its conduction-band bottom 0.40 eV above r²SCAN's, whose gap is 2.35 eV with the supercell's settings. These values leave out spin–orbit coupling, which narrows the ground state's gap by 0.04 eV. In compounds of Pt, HSE06's gap may err either way, and the limits with it, which we haven't checked. The chemical potentials are bounded by the crystal's competing phases, calculated in our DFT code with r²SCAN at 0 K, and by O₂ at 1000 K and 1 bar, with free energies from CODATA and the NIST-JANAF tables. Any lower form of its own formula is ignored.", "p-type limit: 1.33 eV, counted from the valence-band top into the gap. With the Fermi level there, interstitial Li (+) costs nothing. This is with chemical potentials, counted from the elements at 0 K, of −3.99 eV for Li, −1.20 eV for Pt, 0.00 eV for I and −0.34 eV for O, in equilibrium with elemental I, solid PtO₂ from the Materials Project and solid LiIO₃ from the Materials Project. By these energies the crystal can't form from O₂ at 1000 K and 1 bar (−1.10 eV for O), so the growth that needs the least of that gas is taken, whether or not it is the best. For p-type doping it is usually the worst.", "In that growth, with the Fermi level at the valence-band top, the formation energies, in the order in which the donors would pin it, are −1.33 eV for interstitial Li (+), −2.74 eV for Pt on Li (3+), −3.54 eV for I on Li (4+), −1.70 eV for the O vacancy (2+), −3.81 eV for interstitial I (5+), −1.32 eV for Pt on Li (2+, spin 1/2), −2.26 eV for interstitial Pt (4+), −2.82 eV for I on O (5+), −1.02 eV for Li on O (2+, spin 1/2), −1.51 eV for Li on O (3+), −2.74 eV for I on O (6+, spin 1/2), −1.37 eV for interstitial Pt (3+, spin 1/2), −2.32 eV for I on O (7+), −0.84 eV for I on O (3+), −0.77 eV for Pt on O (3+, spin 1/2), −0.98 eV for Pt on O (4+), −0.49 eV for interstitial Pt (2+), −0.10 eV for I on Pt (+), −0.50 eV for Pt on O (5+, spin 1/2), −0.07 eV for Li on O (+), 0.01 eV for the O vacancy (+, spin 1/2), 0.16 eV for I on O (2+, spin 1/2), 0.48 eV for Pt on O (2+), 0.28 eV for I on O (+), 1.93 eV for Pt on O (6+), 1.38 eV for O on Li (3+), 1.18 eV for O on Li (2+, spin 1/2), 0.61 eV for Pt on Li (+), 1.06 eV for the IO₃ vacancy (+), 1.53 eV for interstitial Pt (+, spin 1/2), 1.95 eV for Pt on O (+, spin 1/2), 2.31 eV for O on Li (+) and 3.88 eV for O on I (+). Where a defect costs more at a greater charge, by these energies it never takes that charge with the Fermi level in the gap. For a lower form of Li on O (3+) there is only a rough estimate from PBEsol, by which it would pin the Fermi level later. Interstitial Li (+) has 6 O at 2.09 to 2.26 Å.", "n-type limit: 1.14 eV, counted from the conduction-band bottom into the gap. With the Fermi level there, Li on Pt (3−) costs nothing. This is in the same growth.", "In that growth, with the Fermi level at the conduction-band bottom, the formation energies, in the order in which the acceptors would pin it, are −3.42 eV for Li on Pt (3−), −1.03 eV for the Li vacancy (−), −2.84 eV for the Pt vacancy (4−), −1.13 eV for O on Pt (4−), −0.90 eV for Li on I (4−), −0.44 eV for interstitial O (2−), −1.03 eV for the I vacancy (5−), −0.49 eV for O on Pt (3−, spin 1/2), −0.47 eV for O on Li (3−), −0.25 eV for Li on I (3−, spin 1/2), −0.12 eV for the I vacancy (4−, spin 1/2), 0.18 eV for O on I (3−), 0.57 eV for O on I (5−), 0.51 eV for O on I (4−, spin 1/2), 1.07 eV for Pt on I (4−, spin 1/2), 1.10 eV for Li on O (4−, spin 1/2), 0.90 eV for Li on O (3−), 0.98 eV for Pt on I (3−), 0.79 eV for Li on O (2−, spin 1/2), 0.84 eV for O on I (2−, spin 1/2), 0.84 eV for O on Li (2−, spin 1/2), 1.40 eV for I on O (3−), 1.30 eV for O on Pt (2−), 2.62 eV for Pt on O (4−), 1.31 eV for Pt on I (2−, spin 1/2), 2.21 eV for Pt on O (3−, spin 1/2), 1.93 eV for I on O (2−, spin 1/2), 0.98 eV for O on Li (−), 2.27 eV for Pt on O (2−), 1.20 eV for interstitial O (−, spin 1/2), 1.28 eV for Li on O (−), 1.71 eV for I on O (−), 1.84 eV for Pt on I (−), 2.85 eV for O on I (−) and 3.05 eV for Pt on O (−, spin 1/2). Where a defect costs more at a greater charge, by these energies it never takes that charge with the Fermi level in the gap. For a lower form of O on Li (3−), O on I (7−), O on Pt (6−), a lower form of I on O (3−), a lower form of Pt on O (4−) and a lower form of Pt on O (3−, spin 1/2) there is only a rough estimate from PBEsol, by which each would pin the Fermi level later. Li on Pt (3−) has 6 O at 2.10 Å, where Pt had 6 O at 2.00 Å, and lies 0.4 Å off the site.", "O on I (3+), O on I (2+), O on Pt (2+), O on Pt (+) and Pt on Li (4+) are left out, since each doesn't hold that charge here, and takes electrons from the valence band or from distant atoms. Whether a defect holds a charge was tested only in PBEsol or r²SCAN, so a state that is left out might be held with the Fermi level between r²SCAN's band edge and HSE06's. A hole or an electron in a wide orbital that is made of a band's own states is taken to move with that band's edge from r²SCAN to HSE06. The formation energies above include that change, which is 1.57 eV for Pt on O (6+)."]}, "run_times": {"this_property": ["Our DFT code, r²SCAN single point (27 atoms, 36 k-points): 47 s on 4 vCPUs (Intel Xeon).", "Our DFT code, HSE06 single point with band energies (27 atoms, 36 k-points, bands at 4 k-points): 3.2 min on 16 vCPUs (AMD EPYC).", "Our DFT code, r²SCAN single point with band energies (27 atoms, 48 k-points, bands at 4 k-points): 47 s on 4 vCPUs (Intel Xeon).", "Our DFT code, r²SCAN DFPT Γ-point phonons, permittivity and Born charges with their ground state (27 atoms, 36 k-points, further k-points of its own for the field's response): 3.4 min on 16 vCPUs (Intel Xeon).", "pydefect, finite-size charge corrections, 288 runs: 2 to 3 s each on 4 vCPUs, summing to 10 min.", "Its runs, timed or not, include those on the perfect crystal, and any on an element, but not those behind its hull of competing phases."]}}